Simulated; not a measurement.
{"formula": "AuSn", "space_group": "Pnma", "property": "surface energy and work function", "of": {"face": "(0 0 1)", "termination": "AuSn, with AuSn at 0.99 Å beneath it as cut"}, "method": {"name": "r²SCAN on a slab", "program": "dft", "known_error": "In our r²SCAN tests, work functions were 0.2 eV too low on average and up to 0.7 (37 faces of 16 crystals), and five elements' mean surface energies within 21% of measurement; compounds' are untested."}, "notes": ["The surface stress is rough: in our test on one face of a metal, it went from 0.8 to 1.9 N/m with the mesh and the thickness.", "The cut breaks 12.8 Au–Sn (2.82 to 2.89 Å) and 6.4 Au–Au (3.03 Å) bonds per nm², for the two new faces together.", "The slab is bare and stoichiometric. A learned potential (PET-OMat) chose its cut and starting positions, from which r²SCAN relaxed it. A reconstruction may have been missed, and no other thickness was tried.", "The values leave out spin–orbit coupling."], "values": {"surface_energy_J_per_m2": 0.58, "work_function_eV": 4.36, "tensile_surface_stress_averaged_over_directions_N_per_m": 0.9, "outer_atoms_move_out_from_slab_middle_A": {"Au": -0.11, "Sn": -0.12}}, "structure": {"cell": {"a": 8.609, "b": 3.639, "c": 5.614}, "sites": [["Au", "4c", 0.0908, 0.25, 0.1654], ["Sn", "4c", 0.1516, 0.25, 0.6585]], "relaxed_in": "r²SCAN", "starting_structure": "a calculated one from the Alexandria database", "slab": {"atoms": 24, "thickness_A": 16.8, "surface_cell": {"a": 3.64, "b": 8.61, "gamma": 90.0}}}, "ground_state": {"method": "r²SCAN", "program": "dft", "energy_above_hull_meV_per_atom": 32, "magnetic_order": "none"}, "notes_on_the_results": {"notes": ["The remaining notes are on the crystal's structure and ground state.", "The crystal lies 32 meV per atom above another structure of this formula, a measured one (COD 1510301) in space group P6_3/mmc."]}, "run_times": {"this_property": ["The learned potential PET-OMat, first guess at the structure, which DFT may not use (8 atoms): 8 s on 4 vCPUs (AMD EPYC).", "The learned potential PET-OMat, screening and relaxations of candidate slabs, 3 runs (at most 112 atoms): from 48 s (1 face) to 6.3 min (13 faces) on 16 vCPUs (AMD EPYC), summing to 9.5 min.", "r²SCAN relaxation in a fixed cell, 4 runs (cell with vacuum): from 18 s (16 atoms, 70 k-points, 4 steps) to 73 s (32 atoms, 28 k-points, 6 steps) on 16 vCPUs (AMD EPYC), summing to 2.6 min.", "r²SCAN single point, 7 runs: from 13 s (8 atoms, 1,200 k-points) to 53 s (32 atoms, 50 k-points, cell with vacuum) on 16 vCPUs (AMD EPYC), summing to 3.2 min.", "Together these used 4.1 vCPU-hours.", "These runs were for 4 cuts of its faces together."]}}